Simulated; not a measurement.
{"formula": "MgS", "space_group": "P6_3mc", "property": "orbital make-up of the electronic states", "method": {"name": "r²SCAN, with Löwdin's projections of the states", "program": "our DFT code", "known_error": "In our tests on 61 crystals, our DFT code and VASP agreed within 0.05 eV on a centre and 1 point on a share nine times in ten, but another choice of orbitals often changes a share by 10 to 60% of itself, and typically moves a centre by 0.1 eV, or by 0.3 for an early metal's d and 0.7 for a metal's p."}, "notes": ["Our DFT code projects the states on free atoms' orbitals, made orthogonal by Löwdin's method, and our own script averages over energy, so counts and shares are approximate.", "A shell's centre is the mean energy of the middle 80% of its filled states, over all its element's atoms, and its marks are the means around their 10% and 90% points. Its count includes its share of the bonds, so a formally empty shell has one too.", "Energies are from the valence-band top, and states are counted down to −17 eV. A shell may have gaps between its marks, so its centre is a mean and needn't be a level. Weight in a distant band can pull a mark far out, and the centre too.", "The shares of the highest filled and the lowest empty state are means over any states that are degenerate with them. Those within 0.3 eV can differ, since a flatter band nearby can outweigh that state.", "The remaining notes are on the crystal's structure and ground state.", "The gap in r²SCAN is typically 20 to 30% too narrow, by our tests."], "caution": "Some of these results are doubtful; see the notes after them.", "values": {"filled_shells": {"S 3p": {"electrons_per_atom": 5.5, "centre_eV": -1.34, "lower_mark_eV": -2.7, "upper_mark_eV": -0.4}}, "shares_within_0.3_eV_of_the_valence_band_top_percent": {"S 3p": 98, "the rest": 2}, "shares_within_0.3_eV_of_the_conduction_band_bottom_percent": {"S 3p": 3, "the rest": 97}, "shares_of_the_highest_filled_state_percent": {"S 3p": 98, "the rest": 2}, "shares_of_the_lowest_empty_state_percent": {"the rest": 100}}, "structure": {"cell": {"a": 4.029, "c": 6.455}, "sites": [["Mg", "2b", "1/3", "2/3", 0], ["S", "2b", "1/3", "2/3", 0.3806]], "relaxed_in": "r²SCAN", "starting_structure": "a calculated one from the Open Quantum Materials Database"}, "ground_state": {"method": "r²SCAN", "program": "our DFT code", "energy_above_hull_meV_per_atom": 23, "magnetic_order": "none"}, "notes_on_the_results": {"notes": ["The rest of the states lies in shells that aren't named, such as most elements' outer s, or in no orbital, as between the atoms. At the conduction-band bottom it is so large that the named shells are a poor description. Most metals' empty p shells aren't projected on, so their neighbours' counts and shares take in part of that weight.", "The remaining notes are on the crystal's structure and ground state.", "The crystal lies 23 meV per atom above another structure of this formula, a measured one (COD 9008672) in space group Fm-3m."]}, "run_times": {"this_property": ["Our DFT code, r²SCAN single point with density of states (4 atoms, 196 k-points, 2,304-point k-mesh for the density of states): 9 s on 4 vCPUs (AMD EPYC)."]}}